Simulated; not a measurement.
{"formula": "Cu2CdGeSe4", "space_group": "Pc", "property": "Bader charges", "method": {"name": "r²SCAN, with Bader's analysis of the density", "program": "our DFT code", "known_error": "In our tests on over 100 crystals, our DFT code's and VASP's mean charges of an element differed by 0.01 e in the median, and by about 0.3 e at most, in perchlorates, where our DFT code's match a calculation with all the electrons."}, "notes": ["A Bader charge is not an oxidation state: in a salt it's usually smaller, and in an alloy it also counts how the atoms share the space.", "Our own script averages the atoms' charges, and gives any maximum of the density on a bond between two like atoms of a non-metal or metalloid to those atoms.", "The remaining notes are on the crystal's structure and ground state.", "r²SCAN puts Cu's and Ag's filled d levels too high, so such a compound's gap is typically 0.6 to 1.1 eV too narrow, and can close."], "caution": "The crystal's structure or ground state is in some doubt; see the notes after the results.", "values": {"mean_charges_e": {"Cu": 0.43, "Cd": 0.8, "Ge": 0.97, "Se": -0.66}, "mean_basin_volumes_Å3": {"Cu": 15.5, "Cd": 21.3, "Ge": 16.6, "Se": 29.1}}, "structure": {"cell": {"a": 6.636, "b": 6.988, "c": 10.376, "beta": 129.68}, "sites": [["Cu", "2a", 0, 0.1574, 0], ["Cu", "2a", 0.2585, 0.324, 0.7512], ["Cd", "2a", 0.7529, 0.3286, 0.245], ["Ge", "2a", 0.5, 0.1695, 0.4981], ["Se", "2a", 0.1561, 0.3433, 0.2482], ["Se", "2a", 0.3455, 0.1467, 0.9813], ["Se", "2a", 0.6188, 0.314, 0.7494], ["Se", "2a", 0.8792, 0.1614, 0.5159]], "relaxed_in": "r²SCAN", "starting_structure": "a calculated one from the Materials Project"}, "ground_state": {"method": "r²SCAN", "program": "our DFT code", "energy_above_hull_meV_per_atom": 15, "magnetic_order": "none"}, "notes_on_the_results": {"notes": ["The remaining notes are on the crystal's structure and ground state.", "Another structure of this formula, one from the Materials Project in space group I-42m, lies 12 meV per atom below the crystal."]}, "run_times": {"this_property": ["Our DFT code, r²SCAN single point with Bader charges (16 atoms, 120 k-points): 32 s on 16 vCPUs (AMD EPYC)."]}}